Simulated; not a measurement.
{"formula": "BaBi2O4", "space_group": "C2/m", "property": "point defect", "of": {"defect": "N on O's site", "site": ["O", "4i", 0.0843, 0, 0.165]}, "method": {"name": "HSE06 supercell at one k-point, with the atoms held where r²SCAN+rVV10 left them after a search in PBEsol, and corrected for its size", "program": "VASP 6.6.1, with our DFT code for the band gap and the permittivities, and pydefect 0.10.1 for the correction", "known_error": "Only two deep acceptors' levels were checked, which were 0.06 and 0.13 eV deeper than measured."}, "notes": ["Charges from +3 to −1 were calculated, in a supercell of 56 atoms whose images lie 10.7 Å apart. There, at one mean-value k-point, away from Γ, VASP relaxed 20 defect structures with PBEsol, and then, with r²SCAN+rVV10, the best at each charge that the defect held. A relaxation stops, often at its first step in the second functional, once it is predicted to gain under 4 meV more in the first or 8 meV in the second, and that gain is counted. One that runs out of steps may have up to 50 meV left. The size correction (after Kumagai and Oba) uses a static permittivity of 9 to 38 by axis. Of three sites it is on the one that is lowest at a charge of −1, by 0.05 and 0.77 eV in PBEsol. Its other charges were started only there, and on another site its levels may differ. Of the four sites that O has, only three were calculated.", "Each charge's spin was chosen at a k-point that splits degenerate levels, and in PBEsol unless another came close there, so a higher one may be the true one. Only the nearest neighbours are listed, so longer bonds may be left out.", "In such a compound of Bi, HSE06's gap may be too wide as well as too narrow, and the levels' depths err with it.", "The remaining notes are on the crystal's structure and ground state.", "Without spin–orbit coupling, a wide gap in r²SCAN+rVV10 of an oxide of Bi is typically within about 10% of the measured edge of absorption.", "With spin–orbit coupling a gap in r²SCAN+rVV10 is usually too narrow, so it needn't be nearer the real one than the gap without."], "caution": "Some of these results are doubtful; see the notes after them.", "values": {"host_band_gap_eV": 3.72, "stable_charges": null, "transition_levels": [{"charges": "+3/+2", "above_valence_band_eV": 0.97, "below_conduction_band_eV": 2.75}, {"charges": "+2/-1", "above_valence_band_eV": null, "below_conduction_band_eV": null}]}, "structure": {"cell": {"a": 19.614, "b": 4.425, "c": 6.076, "beta": 91.65}, "sites": [["Ba", "4i", 0.232, 0, 0.2672], ["Bi", "4i", 0.0993, 0, 0.8142], ["Bi", "4i", 0.4296, 0, 0.736], ["O", "4i", 0.0843, 0, 0.165], ["O", "4i", 0.2022, 0, 0.8403], ["O", "4i", 0.3367, 0, 0.5785], ["O", "4i", 0.4033, 0, 0.0739]], "relaxed_in": "r²SCAN+rVV10", "starting_structure": "a calculated one, made by putting other elements into a structure from the Materials Project or the Crystallography Open Database and relaxing it with the learned potential PET-OMat"}, "ground_state": {"method": "r²SCAN+rVV10", "program": "our DFT code", "energy_above_hull_meV_per_atom": 0, "magnetic_order": "none"}, "notes_on_the_results": {"notes": ["VASP then ran HSE06 on five of the defect's structures and on the perfect cell, with the atoms held. Those are the states that were stable in r²SCAN or might become so, and the hybrid hasn't tested any other charge. The valence-band top is the perfect cell's highest level, moved by r²SCAN's step from its k-point to the true top, and the gap of 3.7 eV is HSE06's by our DFT code. These values leave out spin–orbit coupling, which narrows the ground state's gap by 0.16 eV.", "The study in r²SCAN has these doubts. The closed shell at a charge of +1 came out unstable beside a stable open one, from whose structure it wasn't started. So a lower form or spin of it may have been missed, and its energy and levels aren't settled. The hybrid ran only on its structures, so a level beside a charge of +1 isn't settled here either.", "As the Fermi level rises through the gap, the defect's charge seems to go from +3 to +2, then −1. (+3/+2) lies 0.97 eV above the valence-band top and 2.75 eV below the conduction-band bottom. (+2/−1) isn't settled, and came out 1.49 eV above the valence-band top and 2.23 eV below the conduction-band bottom. It takes more than one electron at once (negative U), and there the charge +1 lies 0.63 eV higher and 0 lies 0.20 eV higher.", "Counting from the valence-band top, the study from r²SCAN+rVV10's energies, in the same gap, has (+3/+2) at 0.97 eV; (+2/−1) at 1.40 eV. Not all of that study's levels are settled.", "At a charge of −1, it has 3 Bi at 2.16 to 2.23 Å and 1 Ba at 2.97 Å, where O had 3 Bi at 2.16 to 2.31 Å and 1 Ba at 2.95 Å. At a charge of +2, with one unpaired electron and 90% of the atoms' spin on one N and one O, it has 1 O at 1.29 Å and 1 Bi at 2.26 Å, where O had 3 Bi at 2.16 to 2.31 Å and 1 Ba at 2.95 Å (of which 1 Ba is now 3.51 Å away and 2 Bi are now 2.54 to 4.01 Å away), and lies 1.6 Å off the site, and one Bi atom has moved 0.7 Å away from the defect's site. At a charge of +3, with two unpaired electrons and 81% of the atoms' spin on one N and one O, it has 1 O at 1.22 Å and 1 Bi at 2.33 Å, where O had 3 Bi at 2.16 to 2.31 Å and 1 Ba at 2.95 Å (of which 1 Ba is now 3.43 Å away and 2 Bi are now 2.77 to 4.11 Å away), and lies 1.7 Å off the site, and one Bi atom has moved 0.9 Å away from the defect's site.", "At a charge of +2, HSE06 leaves a force of 0.9 eV/Å, net of any in the perfect cell, on an atom, so that state might gain up to some tenths of an eV by relaxing.", "The remaining notes are on the crystal's structure and ground state.", "The crystal's relaxation moved far from the starting structure."]}, "run_times": {"this_property": ["Our DFT code, r²SCAN single point (14 atoms, 36 k-points): 8 s on 4 vCPUs (AMD EPYC 9R45).", "Our DFT code, r²SCAN single point (14 atoms, 144 k-points): 12 s on 16 vCPUs (AMD EPYC).", "Our DFT code, r²SCAN single point with band energies, 4 runs (14 atoms): from 13 s (100 k-points, bands at 4 k-points) to 29 s (36 k-points, bands at 90 k-points) on 4 vCPUs (Intel Xeon), summing to 86 s.", "Our DFT code, HSE06 single point with band energies (14 atoms, 25 k-points, bands at 6 k-points): 93 s on 16 vCPUs (AMD EPYC).", "Our DFT code, r²SCAN DFPT Γ-point phonons, permittivity and Born charges with their ground state (14 atoms, 36 k-points, further k-points of its own for the field's response): 1.7 min on 4 vCPUs (Intel Xeon 6975P-C).", "pydefect, finite-size charge corrections, 26 runs: 2 to 4 s each on 4 vCPUs, summing to 63 s.", "Its runs, timed or not, include those on the perfect crystal, and the semilocal search for the defect's structures."]}}